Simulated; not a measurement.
{"what": "the O 1s and Si 2p XPS lines at a defect", "defect": "interstitial O", "place": "0.9 Å into the Si from interface 2, Si(001) under Si₄O₅N₂", "stack": "Si₄O₅N₂ on Si(001)", "series": ["XPS lines: interstitial O in a stack of Si₄O₅N₂ on Si(001), by its depth at interface 2, Si(001) under Si₄O₅N₂"], "model": "The clean cell has 236 atoms and is 11.5 × 11.5 Å in the plane. It repeats 18 Å of Si and 11 Å of amorphous Si₄O₅N₂, with no vacuum. In the plane the Si has r²SCAN's lattice constant (a = 5.444 Å). The film is one small, fully bonded network of about 2.4 g/cm³, which stands in for the glass. The channel's atoms with one, two and three bonds to O or N number 4, 4 and 1 at interface 1, and 4, 5 and 3 at interface 2. The cell is one of 48 networks that were annealed by switching bonds under a model of springs, with six H atoms on chosen sorts of site. The learned potential PET-MAD relaxed the lowest, and r²SCAN chose among eight for a low energy, a clean gap, a small field in the channel and a usual density. The cell was aged until 47 anneals and pushes with PET-MAD proposed nothing that r²SCAN put 0.01 eV lower. r²SCAN then relaxed its atoms and its period. A real interface has many local structures, and this is only one.", "method": "XPS binding energies by ΔSCF in VASP 6.6.1, with plane waves to 420 eV and PAW potentials, in the screened hybrid HSE06, the meta-GGA r²SCAN and the GGA PBEsol, each self-consistent. A binding energy is the total energy with one core electron taken from one atom, less the ground state's, with the atoms held. The valence electrons relax about the hole. The hole is spherical and has no spin, and the other core electrons are frozen, so there are no multiplets, spin–orbit splittings, satellites or widths. The structures were relaxed beforehand in our DFT code's HSE06. The runs have the one k-point (¼, ¼, ¼). The electron leaves the cell, and the hole's periodic images are removed by this study's own solution of Komsa and Pasquarello's model, with the layers' calculated optical permittivities. That leaves a lone hole at its nearest interface, with the thick layer on each side going on for ever, and with any layer of under 8.5 Å between them as it is. No layer has free carriers. The defect has the lowest form that a search found near its site, from starts that were built by rule or proposed by learned potentials. It's named as it was built, and its bonds show what it became. Only a few of the added and near atoms have a hole. Most near ones were picked for a bond to an added atom or for the largest change of their potential in our DFT code, so they aren't typical. Each charge has the spin that a search for lower electronic states found in our DFT code, and keeps it with the hole. Of the charges that stayed at the defect, those given are up to three that HSE06 has lowest as the Fermi level crosses the gap of Si, with the one at its top, and the neutral one of a bare O vacancy. None under −4 was tried, and those over +4 only for some impurities and added protons. The defect's own images are removed by that model too, with static permittivities, and its cell is lined up with the clean stack at the far atoms. The PAW files are H, N, O and Si_GW. VASP's warning from BRMIX comes once, as a charged cell's run starts from neutral atoms' densities, and is harmless there. Where mixing didn't settle, a run went on by direct minimisation, and any error from FEXCP is that first try's.", "known_errors": "Against measurements, this study's HSE06 values (r²SCAN's at metals) were off on average by 0.32 eV (28.4%) in 55 shifts of atoms at interfaces or defects (with the right sign in 50 of the 51 of 0.3 eV or more), 0.33 eV (12.1%) in 16 shifts between layers (with the right sign in 16 of the 16 of 0.3 eV or more) and 0.42 eV (42% of a typical shift of 1 eV) in 38 lines counted from another element's or from a metal's Fermi level. Our marks are 25% with nine right signs in ten for each of the first two groups, and 0.5 eV for the third. By those, the first misses. Without GeO₂'s values, whose miss led us to change Ge's PAW file, the first group was 0.29 eV (26.6%) off, and the first misses. 49 more measured values have no calculated one. A measured peak's assignment to a bonding is itself often inferred, and some were measured on another shell, as Ga's and Ge's 3d. Of the shifts in the first two groups, O's 12 were 0.50 eV (32.1%) off; Si's 36 were 0.20 eV (10.8%) off. As a test of the frozen core, HSE06's shifts between gas molecules were set against all-electron ΔSCF in PySCF: O 1s was, on average over 15 shifts, 0.02 eV (1%) off; Si 2p was, on average over 5 shifts, 0.26 eV (12%) too large. In r²SCAN, a cell of twice the area moved six shifts in three clean stacks by up to 0.04 eV (4% of a shift of 1 eV), and a 4 × 4 mesh of k-points by up to 0.01. A shift between two layers includes this model's interface dipole. Its error can only be judged from the band offsets, which have the functional's own error too. Over this study's defects the size checks average 0.02, 0.03 and 0.07 eV at charges 0, ±1 and ±2 (about 9, 3 and 6% of the initial-state changes), though far-reaching forms have none. At ±3 and ±4, where few have one, the correction for the defect's images averages 0.4 eV (25%). No higher charge has one, so those are the least sure. ", "conventions": "A shift is positive where the binding energy is higher, and counts from a layer's mean line in the clean stack: O 1s from that of the amorphous Si₄O₅N₂ and Si 2p from that of the Si. A mean line is that of the layer's regular inner atoms, with their mean initial state and the mean screening of up to three of them. A shift's initial-state part is that of the core's Kohn–Sham level in the ground state, and its final-state part is the rest, which comes from how the hole is screened. Each binding energy is calculated as a difference from the same line in a gas, and put on an absolute scale by the measured O 1s at 539.9 eV in H₂O (as given in Huang, J. Chem. Theory Comput., 20, 7990, 2024) and Si 2p at 107.3 eV in SiH₄ (as given in Ozaki, arXiv:1607.05544, 2016). A shift uses no measured value. The valence edge of Si is its bulk's, at the layer's middle in the clean stack, in each functional's own bands, and a crystal's includes spin–orbit coupling. Its distance from this cell's last filled level is our DFT code's, with r²SCAN's for PBEsol. A measurement from the Fermi level is higher by that level's height over the edge. An IAO charge is an atom's charge in our DFT code's intrinsic atomic orbitals, in HSE06, without the hole. Atoms keep their numbers in the clean stack. A depth counts from the plane that divides two layers, which an interface's own atoms can lie on either side of. Both interfaces are Si(001) under Si₄O₅N₂. Added atoms follow the last. A change is an atom's binding energy with the defect, less its own in the clean stack. Places in Å count from the defect's centre, with z across the layers. A size check is what a cell of twice the area, relaxed again, would add to a line's initial-state part, going by the potential at that atom in our DFT code's HSE06. The values don't include it.", "mean_lines_of_the_clean_stack": [{"line": "Si 2p", "layer": "Si", "inner_atoms": 81, "of_which_a_hole_counts_in_the_mean": 1, "shift_eV": "the zero", "Si 2p binding energy from the valence edge of Si, eV": {"HSE06": 99.16, "r²SCAN": 99.3, "PBEsol": 99.62}, "standard_deviation_of_their_initial_state_shifts_in_PBEsol_eV": 0.12, "slope_of_the_layer's_initial_state_shifts_along_z_in_PBEsol_eV_per_nm": 0.03, "part of the line that is screening by the other layers, in the continuum model, eV": 0.02}, {"line": "Si 2p", "layer": "amorphous Si₄O₅N₂", "inner_atoms": 14, "of_which_a_hole_counts_in_the_mean": 3, "shift_eV": {"HSE06": 3.64, "r²SCAN": 3.76, "PBEsol": 3.39}, "Si 2p binding energy from the valence edge of Si, eV": {"HSE06": 102.8, "r²SCAN": 103.06, "PBEsol": 103.01}, "standard_deviation_of_their_initial_state_shifts_in_PBEsol_eV": 0.24, "slope_of_the_layer's_initial_state_shifts_along_z_in_PBEsol_eV_per_nm": -0.26, "part of the line that is screening by the other layers, in the continuum model, eV": -0.2}, {"line": "O 1s", "layer": "amorphous Si₄O₅N₂", "inner_atoms": 17, "of_which_a_hole_counts_in_the_mean": 3, "shift_eV": "the zero", "O 1s binding energy from the valence edge of Si, eV": {"HSE06": 532.01, "r²SCAN": 532.35, "PBEsol": 532.5}, "standard_deviation_of_their_initial_state_shifts_in_PBEsol_eV": 0.14, "slope_of_the_layer's_initial_state_shifts_along_z_in_PBEsol_eV_per_nm": -0.26, "part of the line that is screening by the other layers, in the continuum model, eV": -0.19}], "the_same_atoms_in_the_clean_stack": [{"atom": "Si16", "place": "2.0 Å into the Si from interface 2", "bonds_angstrom": {"Si8": 2.342, "Si19": 2.368, "Si24": 2.407, "Si9": 2.46}, "iao_charge": -0.11, "Si 2p shift, eV": {"HSE06": 0.09, "r²SCAN": 0.08, "PBEsol": 0.06}, "parts_of_PBEsol's_shift_eV": {"initial_state": 0.02, "final_state": 0.04}}, {"atom": "Si9", "place": "0.5 Å into the Si from interface 2", "bonds_angstrom": {"O226": 1.625, "O219": 1.654, "Si18": 2.436, "Si16": 2.46}, "iao_charge": 1.1, "Si 2p shift, eV": {"HSE06": 2.17, "r²SCAN": 2.2, "PBEsol": 1.95}, "parts_of_PBEsol's_shift_eV": {"initial_state": 1.36, "final_state": 0.59}}, {"atom": "O226", "place": "1.0 Å into the amorphous Si₄O₅N₂ from interface 2", "bonds_angstrom": {"Si174": 1.625, "Si9": 1.625}, "bond_angles_degrees": [171], "iao_charge": -0.9, "O 1s shift, eV": {"HSE06": -0.54, "r²SCAN": -0.55, "PBEsol": -0.54}, "parts_of_PBEsol's_shift_eV": {"initial_state": 0.04, "final_state": -0.58}}], "with_the_defect": [{"charge": "0", "net_spin_moment_mu_B": 0, "Fermi levels at which our DFT code's HSE06 has it lowest of the charges that stayed at the defect, in eV over the valence edge of Si where that layer comes nearest, in a gap of 1.13 eV": [0.0, 1.13], "place": "0.9 Å into the Si from interface 2", "new_bonds_angstrom": {"Si9–O237": 1.61, "Si16–O237": 1.64}, "broken_bonds_angstrom": {"Si9–Si16": 3.12}, "atoms_with_a_hole": [{"atom": "O237", "which": "added", "place": "0.9 Å into the Si from interface 2", "bonds_angstrom": {"Si9": 1.614, "Si16": 1.643}, "bond_angles_degrees": [147], "iao_charge": -0.9, "O 1s shift, eV": {"HSE06": -1.09, "r²SCAN": -1.1, "PBEsol": -1.08}, "parts_of_PBEsol's_shift_eV": {"initial_state": -0.1, "final_state": -0.98}, "size_check_eV": 0.0}, {"atom": "Si16", "which": "bonded to the added O", "place": "2.1 Å into the Si from interface 2", "bonds_angstrom": {"O237": 1.643, "Si8": 2.309, "Si19": 2.352, "Si24": 2.362}, "iao_charge": 0.55, "Si 2p shift, eV": {"HSE06": 0.83, "r²SCAN": 0.84, "PBEsol": 0.72}, "parts_of_PBEsol's_shift_eV": {"initial_state": 0.38, "final_state": 0.34}, "change_eV": {"HSE06": 0.73, "r²SCAN": 0.76, "PBEsol": 0.66}, "parts_of_PBEsol's_change_eV": {"initial_state": 0.36, "final_state": 0.3}, "size_check_eV": 0.01}, {"atom": "Si9", "which": "bonded to the added O", "place": "0.3 Å into the Si from interface 2", "bonds_angstrom": {"O226": 1.613, "O237": 1.614, "O219": 1.641, "Si18": 2.405}, "iao_charge": 1.48, "Si 2p shift, eV": {"HSE06": 2.56, "r²SCAN": 2.63, "PBEsol": 2.32}, "parts_of_PBEsol's_shift_eV": {"initial_state": 1.25, "final_state": 1.07}, "change_eV": {"HSE06": 0.39, "r²SCAN": 0.43, "PBEsol": 0.37}, "parts_of_PBEsol's_change_eV": {"initial_state": -0.11, "final_state": 0.48}, "size_check_eV": 0.02}, {"atom": "O226", "which": "2.6 Å from the defect's centre", "place": "1.2 Å into the amorphous Si₄O₅N₂ from interface 2", "bonds_angstrom": {"Si9": 1.613, "Si174": 1.619}, "bond_angles_degrees": [161], "iao_charge": -0.92, "O 1s shift, eV": {"HSE06": -0.44, "r²SCAN": -0.44, "PBEsol": -0.43}, "parts_of_PBEsol's_shift_eV": {"initial_state": -0.09, "final_state": -0.34}, "change_eV": {"HSE06": 0.1, "r²SCAN": 0.11, "PBEsol": 0.11}, "parts_of_PBEsol's_change_eV": {"initial_state": -0.13, "final_state": 0.24}, "size_check_eV": 0.0}], "near_atoms_angstrom": {"O237": [0.0, 0.0, 0.0], "Si9": [0.72, 1.32, -0.57], "Si16": [-0.22, -1.01, 1.28], "O226": [0.25, 1.57, -2.09], "O219": [2.35, 1.14, -0.68], "Si8": [-0.25, -3.02, 0.16], "O234": [-1.69, -1.45, -2.16], "Si18": [-0.07, 3.01, 0.94], "Si19": [1.65, -0.92, 2.7], "O233": [1.19, -3.06, -0.69], "Si24": [-2.14, -0.75, 2.63], "Si162": [-1.52, -3.04, -1.78], "Si174": [-0.24, 1.28, -3.61], "Si4": [3.73, 1.04, 0.23], "O214": [1.73, -1.89, -3.0], "Si10": [3.63, -0.9, 1.49], "N127": [-1.86, 0.74, -3.67]}, "PBEsol's initial-state changes of the near atoms' lines, with no hole, eV": {"Si9 2p": -0.11, "Si16 2p": 0.36, "O226 1s": -0.13, "O219 1s": -0.07, "Si8 2p": -0.18, "O234 1s": -0.05, "Si18 2p": -0.05, "Si19 2p": -0.08, "O233 1s": -0.01, "Si24 2p": -0.21, "Si162 2p": 0.0, "Si174 2p": -0.09, "Si4 2p": -0.01, "O214 1s": 0.01, "Si10 2p": 0.09, "N127 1s": 0.05}}], "agreement_of_the_functionals_on_the_changes": {"margin": 0.1, "all methods": {"on_each_atom's_sign": {"agree": 2, "disagree": 0, "too_close_to_tell": 1}, "on_each_pair's_order": {"agree": 3, "disagree": 0}}, "r²SCAN against HSE06": {"on_each_atom's_sign": {"agree": 2, "disagree": 0, "too_close_to_tell": 1}, "on_each_pair's_order": {"agree": 3, "disagree": 0}, "mean_difference": 0.0267, "mean_absolute_difference_as_percent_of_the_mean_size": 6.6, "mean_absolute_difference_in_changes_between_atoms_as_percent_of_their_mean_size": 4.8}, "PBEsol against HSE06": {"on_each_atom's_sign": {"agree": 2, "disagree": 0, "too_close_to_tell": 1}, "on_each_pair's_order": {"agree": 3, "disagree": 0}, "mean_difference": -0.0267, "mean_absolute_difference_as_percent_of_the_mean_size": 8.2, "mean_absolute_difference_in_changes_between_atoms_as_percent_of_their_mean_size": 12.7}}, "median minutes for one hole on 32 CPUs, with each functional starting from the last one's orbitals": {"PBEsol": 3.7, "r²SCAN": 4.2, "HSE06": 16.4}, "run_times": ["single points of the ground state in VASP, in PBEsol, then r²SCAN, then HSE06, 2 runs (236 to 237 atoms): 1,782 to 1,856 s each on 32 vCPUs (AMD EPYC).", "single points with a core hole in VASP, in PBEsol, then r²SCAN, then HSE06, 14 runs (236 to 237 atoms): 923 to 2,833 s each on 32 vCPUs (AMD EPYC, Intel Xeon)."]}